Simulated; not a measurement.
{"layers_of": "SiCl", "formula": "SiCl", "series": "Only the coverage changes.", "face": "hexagonal MoSi₂(10-11)", "about": "Part of a network of reactions for the thermal atomic layer deposition of MoSi2 on itself. The slab was cut from the crystal at rev-vdW-DF2's lattice (a = 4.612, c = 6.600 Å), and is 6.8 Å thick, with its lowest 45% of atoms held and Si outermost. In rev-vdW-DF2 it had the lowest surface energy, by only 0.7%, of 24 endings of 6 low-index faces that aren't polar, each in its smallest cell, at chemical potentials midway between those of the film's equilibria with its two neighbouring solids. In rev-vdW-DF2's tests of this slab with Cl, CO and an adatom, a finer k-mesh than the energies' moved an energy of adsorption by up to 0.02 eV (1.5%), a wider cell (where the site was the same) by 0.02 eV (1.3%), and more held layers by 0.03 eV (2.0%), where the percentages are of those energies' mean size. The solid MoSi2 of a cycle's reactions is the usual form, against which this one's static energy is +0.028 eV an atom in rev-vdW-DF2. The film is taken to be this form of the crystal, though it may grow in another, or be amorphous.", "method": "Plane-wave PAW DFT in our DFT code. rev-vdW-DF2 made the structures and vibrations, from starts that learned potentials proposed, and r²SCAN+rVV10, optB88-vdW and RPBE are single points on those structures. optB88-vdW is close kin to rev-vdW-DF2, so their agreement shows little. RPBE has no dispersion, so it binds large fragments too weakly, to the slab and to each other. A star marks what is adsorbed. Energies are electronic, with no zero-point energy unless they say so. PET-MAD ran with D3 dispersion. The slab is Mo18Si42, with its lowest 27 atoms held, in a cell of 1.07 nm² by 25 Å, with a dipole correction. Its k-mesh is 2×2 shifted for structures and 3×3 for energies, which are extrapolated from a Gaussian smearing of 0.2 eV. Each energy had a search for lower electronic states. rev-vdW-DF2's also tested for a magnet, and the other methods have spin only where it found one. Each layer is the lowest that was found with every copy whole and touching the slab, and with no atom of the slab over about 1.8 Å from its site. It has to repeat with the cell, so an order that doesn't fit is missed. Copies may not come within bonding distance, of about 1.25 single bonds, except by metal, Si or B atoms, or as bare P. Nothing here tests a layer against breaking up, or against a compound of the film.", "known_errors": ["Against 9 binding energies of H, O and small molecules on Ru, Rh and Ir, derived from measurements, the mean absolute error was 0.33 eV (29% of the mean size) in rev-vdW-DF2, 0.49 (43%) in r²SCAN+rVV10, 0.33 (29%) in optB88-vdW and 0.29 (25%) in RPBE. In rev-vdW-DF2, all of them were too strong. RPBE's error is mostly that of NH₃ and two alkanes, which it binds too weakly or not at all. In rev-vdW-DF2, 7 differences between them of over 0.2 eV (0.61 on average) were 25% off, and 100% had the right sign. So rev-vdW-DF2 missed our pass mark (0.2 eV and 25%, with differences under 50% off and 85% right in sign). Trends between faces are barely tested. No measured case had a halogen, a precursor or a large ligand, or was on Mo or a compound.", "Against the 7 densest layers seen in vacuum on Ru and Rh, the mean absolute error was 0.10 of a layer (17% of the mean size) in rev-vdW-DF2, 0.14 (23%) in r²SCAN+rVV10, 0.10 (17%) in optB88-vdW and 0.08 (14%) in RPBE. Ours end where one more molecule binds by under 30 kT, partly at assumed temperatures, and Cl's and Br's were 56% and 31% too dense in rev-vdW-DF2, though slow sticking may limit the measured ones. Against 2 measured falls of binding with coverage on Ru, the mean absolute error was 0.18 eV (41% of the mean size) in rev-vdW-DF2, 0.15 (34%) in r²SCAN+rVV10, 0.18 (40%) in optB88-vdW and 0.07 (16%) in RPBE. So rev-vdW-DF2 met our pass mark (20% in the layers, and 0.2 eV and 50% in the falls). No measured case was of a large ligand, or on Mo or a compound.", "For 42 random fragments and faces, a search twice as long from another seed differed by 0.010 eV a copy on average over 216 counts (4% of their mean change with coverage), and 0.24 at worst, where no atom of the slab had moved by over 0.8 Å. Where one had, it was 0.037 eV a copy on average over 69 counts (11% of their mean change with coverage), and 0.23 at worst.", "In 54 random cases with no spin in the narrower cells, VASP's r²SCAN+rVV10 gave the changes in a copy's mean energy with coverage within 0.011 eV of this program's on average (2.4% of their mean size), and 0.05 eV at worst."], "search": "At each count the learned potential PET-MAD began 80 to 96 relaxations, of ordered and random arrangements and of changes to the lowest. Another learned potential also ranked the lowest, with short anneals. DFT relaxed up to 4 of each count, and a lower one may exist.", "reaction": "SiH4(g) + HCl(g) → SiCl* + 2.5 H2(g)", "how_to_read": "A further copy's energy is the mean for those added since the row before. Structures have z from the clean slab's highest atom. Only the last listed copy vibrates, with everything else still, and it needn't be a typical one.", "clean_face_in_rev-vdW-DF2": {"sides_Å": [[10.36, 0.0], [-1.12, 10.3]], "repeats_of_its_smallest_cell": 3, "work_function_eV": 5.07, "highest_atoms_Å": "Si 7.35 4.27 -2.24; Si 4.27 0.84 -2.24; Si 0.07 7.71 -2.24; Mo 5.42 5.99 -2.35; Mo 2.34 2.56 -2.35; Mo 8.50 9.43 -2.35; Mo 9.78 3.63 -1.65; Mo 6.70 0.19 -1.65; Mo 2.50 7.06 -1.65; Mo 5.26 3.06 -1.21; Mo 1.06 9.92 -1.21; Mo 8.34 6.49 -1.21; Si 0.32 1.28 -1.00; Si 6.47 8.15 -1.00; Si 3.40 4.71 -1.00; Si 7.66 2.41 -0.60; Si 3.46 9.27 -0.60; Si 0.38 5.84 -0.60; Si 1.50 3.45 0.00; Si 8.78 0.02 0.00; Si 4.57 6.89 0.00; Si 6.31 5.17 0.00; Si 3.23 1.74 0.00; Si 9.38 8.61 0.00"}, "layers": [{"copies": 1, "per_nm²": 0.9, "each_further_copy_eV": {"rev-vdW-DF2": -1.74, "r²SCAN+rVV10": -1.77, "optB88-vdW": -1.61, "RPBE": -1.22, "range": "0.55 eV, 35% of their mean size (0.16 eV without RPBE)", "signs": "agree"}, "in_rev-vdW-DF2": {"copies_by_their_bonds": {"Si to 2 Mo and 3 Si": 1}, "bonds_to_the_slab_Å": {"Si–Mo": "2.58 to 2.59", "Si–Si": "2.45 to 2.92"}, "mean_bader_charge_e": -0.11, "work_function_eV": 5.13, "largest_move_of_a_slab_atom_Å": 0.27, "the_last_copy's_wavenumbers_cm-1": "70 74 175 180 222 522", "structure_Å": "Si 5.42 0.98 0.43; Cl 6.00 0.98 2.42"}}, {"copies": 2, "per_nm²": 1.9, "each_further_copy_eV": {"rev-vdW-DF2": -1.77, "r²SCAN+rVV10": -1.82, "optB88-vdW": -1.64, "RPBE": -1.23, "range": "0.59 eV, 37% of their mean size (0.18 eV without RPBE)", "signs": "agree"}, "mean_of_all_copies_eV": {"rev-vdW-DF2": -1.75, "r²SCAN+rVV10": -1.8, "optB88-vdW": -1.63, "RPBE": -1.23}, "in_rev-vdW-DF2": {"copies_by_their_bonds": {"Si to 2 Mo and 2 Si": 1, "Si to 2 Mo and 3 Si": 1}, "bonds_to_the_slab_Å": {"Si–Mo": "2.60 to 2.62", "Si–Si": "2.38 to 2.88"}, "to_the_nearest_other_copy_Å": "4.65", "mean_bader_charge_e": -0.12, "work_function_eV": 5.2, "largest_move_of_a_slab_atom_Å": 0.31, "the_last_copy_is_bonded": "Si to 2 Mo and 3 Si", "the_last_copy's_wavenumbers_cm-1": "71 74 173 188 220 520", "structure_Å": "Si 8.52 4.41 0.45; Cl 9.19 4.48 2.43; Si 5.38 0.98 0.44; Cl 5.99 1.04 2.43"}}, {"copies": 3, "per_nm²": 2.8, "each_further_copy_eV": {"rev-vdW-DF2": -1.83, "r²SCAN+rVV10": -1.91, "optB88-vdW": -1.68, "RPBE": -1.27, "range": "0.64 eV, 38% of their mean size (0.23 eV without RPBE)", "signs": "agree"}, "mean_of_all_copies_eV": {"rev-vdW-DF2": -1.78, "r²SCAN+rVV10": -1.83, "optB88-vdW": -1.64, "RPBE": -1.24}, "in_rev-vdW-DF2": {"copies_by_their_bonds": {"Si to 2 Mo and 3 Si": 3}, "bonds_to_the_slab_Å": {"Si–Mo": "2.63", "Si–Si": "2.36 to 2.87"}, "to_the_nearest_other_copy_Å": "4.55", "mean_bader_charge_e": -0.11, "work_function_eV": 5.28, "largest_move_of_a_slab_atom_Å": 0.32, "the_last_copy's_wavenumbers_cm-1": "71 75 174 206 241 518", "structure_Å": "Si 1.21 7.84 0.46; Cl 1.89 7.94 2.42; Si 8.49 4.41 0.46; Cl 9.17 4.51 2.42; Si 5.41 0.97 0.46; Cl 6.09 1.08 2.42"}}, {"copies": 4, "per_nm²": 3.7, "each_further_copy_eV": {"rev-vdW-DF2": -1.21, "r²SCAN+rVV10": -1.44, "optB88-vdW": -1.07, "RPBE": -0.69, "range": "0.75 eV, 68% of their mean size (0.37 eV without RPBE)", "signs": "agree"}, "mean_of_all_copies_eV": {"rev-vdW-DF2": -1.64, "r²SCAN+rVV10": -1.74, "optB88-vdW": -1.5, "RPBE": -1.1}, "in_rev-vdW-DF2": {"copies_by_their_bonds": {"Si to 2 Mo and 3 Si": 2, "Si to 1 Mo and 4 Si": 1, "Si to 1 Mo and 3 Si": 1}, "bonds_to_the_slab_Å": {"Si–Mo": "2.58 to 2.79", "Si–Si": "2.29 to 2.84"}, "to_the_nearest_other_copy_Å": "3.78 to 4.33", "mean_bader_charge_e": -0.11, "work_function_eV": 5.17, "largest_move_of_a_slab_atom_Å": 0.43, "the_last_copy_is_bonded": "Si to 1 Mo and 3 Si", "the_last_copy's_wavenumbers_cm-1": "65 75 186 237 301 547", "structure_Å": "Si 2.32 5.70 0.64; Cl 2.33 6.07 2.69; Si 5.47 0.98 0.43; Cl 6.09 0.97 2.41; Si 8.61 4.37 0.48; Cl 9.29 4.42 2.44; Si 8.86 -2.09 0.96; Cl 8.42 -2.64 2.91"}}, {"copies": 5, "per_nm²": 4.7, "each_further_copy_eV": {"rev-vdW-DF2": -1.31, "r²SCAN+rVV10": -1.41, "optB88-vdW": -1.2, "RPBE": -0.72, "range": "0.69 eV, 59% of their mean size (0.21 eV without RPBE)", "signs": "agree"}, "mean_of_all_copies_eV": {"rev-vdW-DF2": -1.57, "r²SCAN+rVV10": -1.67, "optB88-vdW": -1.44, "RPBE": -1.03}, "in_rev-vdW-DF2": {"copies_by_their_bonds": {"Si to 2 Mo and 3 Si": 2, "Si to 1 Mo and 3 Si": 1, "Si to 1 Mo and 2 Si": 1, "Si to 1 Mo and 4 Si": 1}, "bonds_to_the_slab_Å": {"Si–Mo": "2.49 to 2.85", "Si–Si": "2.27 to 2.85"}, "to_the_nearest_other_copy_Å": "2.52 to 3.82", "contacts_of_bonding_length_between_copies": {"Si–Si": 1}, "mean_bader_charge_e": -0.12, "work_function_eV": 5.15, "largest_move_of_a_slab_atom_Å": 0.4, "the_last_copy_is_bonded": "Si to 1 Mo and 4 Si", "the_last_copy's_wavenumbers_cm-1": "59 85 180 220 268 534", "structure_Å": "Si 1.30 7.86 0.47; Cl 1.99 7.88 2.43; Si 1.59 1.40 1.01; Cl 1.17 0.83 2.95; Si 6.44 3.39 1.01; Cl 6.11 2.87 2.97; Si 8.67 4.44 0.49; Cl 9.53 4.57 2.40; Si 5.41 9.13 0.63; Cl 5.39 9.43 2.69"}}, {"copies": 6, "per_nm²": 5.6, "each_further_copy_eV": {"rev-vdW-DF2": -1.27, "r²SCAN+rVV10": -1.38, "optB88-vdW": -1.14, "RPBE": -0.69, "range": "0.69 eV, 62% of their mean size (0.24 eV without RPBE)", "signs": "agree"}, "mean_of_all_copies_eV": {"rev-vdW-DF2": -1.52, "r²SCAN+rVV10": -1.62, "optB88-vdW": -1.39, "RPBE": -0.97}, "in_rev-vdW-DF2": {"copies_by_their_bonds": {"Si to 2 Mo and 3 Si": 3, "Si to 1 Mo and 3 Si": 3}, "bonds_to_the_slab_Å": {"Si–Mo": "2.53 to 2.97", "Si–Si": "2.26 to 2.71"}, "to_the_nearest_other_copy_Å": "4.03", "mean_bader_charge_e": -0.12, "work_function_eV": 5.1, "largest_move_of_a_slab_atom_Å": 0.36, "the_last_copy_is_bonded": "Si to 2 Mo and 3 Si", "the_last_copy's_wavenumbers_cm-1": "71 87 186 228 288 526", "structure_Å": "Si 8.83 4.34 0.49; Cl 9.53 4.43 2.45; Si 1.52 1.38 1.07; Cl 0.99 0.77 2.98; Si 5.75 0.90 0.49; Cl 6.45 0.99 2.45; Si 4.60 4.81 1.07; Cl 4.07 4.20 2.98; Si 7.68 8.25 1.07; Cl 7.15 7.64 2.98; Si 1.55 7.77 0.49; Cl 2.25 7.86 2.45"}}, {"copies": 9, "per_nm²": 8.4, "each_further_copy_eV": {"rev-vdW-DF2": -0.86, "r²SCAN+rVV10": -0.76, "optB88-vdW": -0.86, "RPBE": 0.03, "range": "0.89 eV, 142% of their mean size (0.10 eV without RPBE)", "signs": "too near zero to tell"}, "mean_of_all_copies_eV": {"rev-vdW-DF2": -1.3, "r²SCAN+rVV10": -1.33, "optB88-vdW": -1.21, "RPBE": -0.64}, "in_rev-vdW-DF2": {"copies_by_their_bonds": {"Si to 2 Si": 2, "Si to 1 Mo and 2 Si": 2, "Si to 1 Mo and 1 Si": 1, "Si to 1 Si": 1, "Si to 1 Mo and 3 Si": 1, "Si to 1 Mo and 4 Si": 1, "Si to 2 Mo and 3 Si": 1}, "bonds_to_the_slab_Å": {"Si–Mo": "2.50 to 2.76", "Si–Si": "2.31 to 2.73"}, "to_the_nearest_other_copy_Å": "2.29 to 3.45", "contacts_of_bonding_length_between_copies": {"Si–Si": 4}, "mean_bader_charge_e": -0.01, "work_function_eV": 5.4, "largest_move_of_a_slab_atom_Å": 0.49, "the_last_copy_is_bonded": "Si to 2 Mo and 3 Si", "the_last_copy's_wavenumbers_cm-1": "103 135 189 257 290 518", "structure_Å": "Si 0.79 9.04 1.15; Cl 0.41 9.85 3.00; Si 2.67 2.98 1.80; Cl 2.37 2.65 3.80; Si 6.78 8.79 1.85; Cl 7.38 9.30 3.77; Si 1.68 6.94 0.93; Cl 1.98 5.84 2.71; Si 4.51 4.33 1.21; Cl 5.45 4.58 3.10; Si 9.53 2.22 0.68; Cl 9.45 2.49 2.73; Si 7.75 6.75 1.19; Cl 8.84 5.89 2.72; Si 4.48 8.47 1.63; Cl 3.66 8.58 3.53; Si 5.58 1.15 0.42; Cl 6.14 1.31 2.42"}}, {"copies": 10, "per_nm²": 9.4, "each_further_copy_eV": {"rev-vdW-DF2": 0.23, "r²SCAN+rVV10": 0.42, "optB88-vdW": 0.3, "RPBE": 1.14, "range": "0.91 eV, 174% of their mean size (0.19 eV without RPBE)", "signs": "agree"}, "mean_of_all_copies_eV": {"rev-vdW-DF2": -1.15, "r²SCAN+rVV10": -1.16, "optB88-vdW": -1.06, "RPBE": -0.46}, "in_rev-vdW-DF2": {"copies_by_their_bonds": {"Si to 1 Mo and 2 Si": 3, "Si to 1 Si": 3, "Si to 2 Si": 1, "Si to 1 Mo and 3 Si": 1, "Si to 1 Mo and 4 Si": 1, "Si to 2 Mo and 3 Si": 1}, "bonds_to_the_slab_Å": {"Si–Mo": "2.53 to 2.75", "Si–Si": "2.29 to 2.92"}, "to_the_nearest_other_copy_Å": "2.33 to 3.15", "contacts_of_bonding_length_between_copies": {"Si–Si": 7}, "mean_bader_charge_e": -0.02, "work_function_eV": 5.54, "largest_move_of_a_slab_atom_Å": 0.46, "the_last_copy_is_bonded": "Si to 2 Mo and 3 Si", "the_last_copy's_wavenumbers_cm-1": "144 154 177 249 284 470", "structure_Å": "Si 1.14 9.26 1.28; Cl -0.11 9.88 2.83; Si 2.66 3.07 1.81; Cl 2.25 2.75 3.78; Si 6.89 8.77 1.94; Cl 7.39 9.37 3.86; Si 1.57 7.00 0.94; Cl 2.02 5.94 2.71; Si 4.58 4.30 1.20; Cl 5.62 4.25 3.03; Si 9.55 2.20 0.66; Cl 9.52 2.63 2.68; Si 8.04 6.90 1.19; Cl 8.99 5.93 2.75; Si 4.33 -0.48 2.18; Cl 4.28 0.10 4.18; Si 4.70 8.02 2.21; Cl 4.75 7.20 4.12; Si 5.58 0.99 0.51; Cl 6.65 1.37 2.29"}}, {"copies": 11, "per_nm²": 10.3, "each_further_copy_eV": {"rev-vdW-DF2": 0.34, "r²SCAN+rVV10": 0.5, "optB88-vdW": 0.26, "RPBE": 1.35, "range": "1.09 eV, 178% of their mean size (0.24 eV without RPBE)", "signs": "agree"}, "mean_of_all_copies_eV": {"rev-vdW-DF2": -1.01, "r²SCAN+rVV10": -1.01, "optB88-vdW": -0.94, "RPBE": -0.3}, "in_rev-vdW-DF2": {"copies_by_their_bonds": {"Si to 1 Si": 4, "Si to 2 Si": 1, "Si to 2 Mo and 3 Si": 1, "Si to 1 Mo and 2 Si": 1, "Si to 1 Mo and 3 Si": 1, "Si to 1 Mo and 4 Si": 1, "Si to 1 Mo and 1 Si": 1, "no bond to the slab": 1}, "bonds_to_the_slab_Å": {"Si–Mo": "2.51 to 2.85", "Si–Si": "2.29 to 2.90"}, "to_the_nearest_other_copy_Å": "2.31 to 2.61", "contacts_of_bonding_length_between_copies": {"Si–Si": 9, "Cl–Si": 1}, "mean_bader_charge_e": -0.01, "work_function_eV": 5.61, "largest_move_of_a_slab_atom_Å": 0.38, "the_last_copy_is_bonded": "no bond to the slab", "the_last_copy's_wavenumbers_cm-1": "89 109 156 291 379 510", "structure_Å": "Si 2.58 3.01 1.84; Cl 2.38 2.74 3.86; Si 5.63 0.99 0.57; Cl 6.79 1.62 2.24; Si 7.29 9.10 2.22; Cl 7.23 9.94 4.13; Si 0.71 6.88 1.64; Cl 1.85 5.97 3.14; Si 1.39 9.08 1.30; Cl 0.37 9.55 3.19; Si 4.41 4.34 1.27; Cl 5.42 4.27 3.10; Si 3.52 9.68 2.11; Cl 3.45 10.38 4.07; Si 5.17 8.00 2.14; Cl 5.01 7.23 4.06; Si 9.55 2.32 0.61; Cl 10.17 1.62 2.46; Si 8.04 5.87 1.18; Cl 8.83 4.21 2.26; Si 8.93 7.45 2.60; Cl 8.88 6.87 4.60"}}, {"copies": 12, "per_nm²": 11.2, "each_further_copy_eV": {"rev-vdW-DF2": 0.78, "r²SCAN+rVV10": 0.97, "optB88-vdW": 0.85, "RPBE": 1.68, "range": "0.90 eV, 84% of their mean size (0.19 eV without RPBE)", "signs": "agree"}, "mean_of_all_copies_eV": {"rev-vdW-DF2": -0.86, "r²SCAN+rVV10": -0.84, "optB88-vdW": -0.79, "RPBE": -0.13}, "in_rev-vdW-DF2": {"copies_by_their_bonds": {"Si to 1 Si": 4, "no bond to the slab": 2, "Si to 1 Mo and 1 Si": 2, "Si to 1 Mo and 3 Si": 1, "Si to 2 Mo and 3 Si": 1, "Si to 2 Si": 1, "Si to 1 Mo and 4 Si": 1}, "bonds_to_the_slab_Å": {"Si–Mo": "2.44 to 2.96", "Si–Si": "2.30 to 2.80"}, "to_the_nearest_other_copy_Å": "2.30 to 3.00", "contacts_of_bonding_length_between_copies": {"Si–Si": 11, "Cl–Si": 1}, "mean_bader_charge_e": -0.01, "work_function_eV": 5.66, "largest_move_of_a_slab_atom_Å": 0.35, "the_last_copy_is_bonded": "no bond to the slab", "the_last_copy's_wavenumbers_cm-1": "113 128 150 275 340 478", "structure_Å": "Si 3.41 9.95 2.29; Cl 3.73 10.63 4.22; Si 3.38 7.62 2.49; Cl 2.76 7.42 4.49; Si 9.21 7.82 2.34; Cl 9.49 7.54 4.42; Si 4.37 4.50 1.18; Cl 4.78 4.85 3.25; Si 7.58 6.16 1.68; Cl 7.94 4.74 3.16; Si 5.68 0.95 0.59; Cl 6.54 2.11 2.16; Si 1.33 10.09 1.33; Cl 0.04 10.16 2.97; Si 1.11 6.88 1.63; Cl 1.01 5.21 2.92; Si 2.58 3.08 1.77; Cl 2.49 2.58 3.76; Si 9.59 2.30 0.56; Cl 9.79 2.45 2.58; Si 7.27 9.32 2.34; Cl 7.28 10.43 4.10; Si 5.81 7.47 2.71; Cl 6.12 7.34 4.77"}}], "denser_layers": "With 13 copies PET-MAD's relaxations left no such layer: a copy broke up (63 starts); a copy rose out of contact with the slab (1 start). DFT didn't try that count. So the last row is where the search ended, and a real layer may saturate before or after it.", "lower_structures": ["In rev-vdW-DF2, with 12 in the cell, a start in which a copy broke up ended 0.75 eV a cell lower, so that layer is at best metastable."], "whether_the_methods_agree_on_further_copies": {"margin_eV": 0.05, "on_each_member's_sign": {"agree": 9, "disagree": 0, "too_close_to_tell": 1}, "on_each_pair's_order": {"agree": 38, "disagree": 1, "too_close_to_tell": 6}}, "run_times": ["a search for a fragment's layers with the learned potential PET-MAD (90 atoms): 3,058 s on 16 vCPUs (AMD EPYC).", "anneals by molecular dynamics, and relaxations with a learned potential, and not DFT, 10 runs (62 to 84 atoms): 87 to 139 s each on one shared H100.", "relaxations with a learned potential, and not DFT, 10 runs (62 to 84 atoms): 1 to 3 s each on one shared H100.", "rev-vdW-DF2 relaxation of a slab in our DFT code, 39 runs (60 to 84 atoms): 28 to 219 s each on 16 vCPUs (AMD EPYC, Intel Xeon).", "rev-vdW-DF2 single point on a slab in our DFT code, with a search for lower electronic states, 12 runs (60 to 84 atoms): 21 to 555 s each on 16 vCPUs (AMD EPYC, Intel Xeon).", "r²SCAN+rVV10 single point on a slab in our DFT code, with a search for lower electronic states, 11 runs (60 to 84 atoms): 77 to 231 s each on 16 vCPUs (AMD EPYC, Intel Xeon).", "optB88-vdW single point on a slab in our DFT code, with a search for lower electronic states, 11 runs (60 to 84 atoms): 21 to 52 s each on 16 vCPUs (AMD EPYC, Intel Xeon).", "RPBE single point on a slab in our DFT code, with a search for lower electronic states, 11 runs (60 to 84 atoms): 19 to 47 s each on 16 vCPUs (AMD EPYC, Intel Xeon).", "rev-vdW-DF2 force constants of an adsorbate by finite differences in our DFT code, 10 runs (62 to 84 atoms): 86 to 247 s each on 16 vCPUs (AMD EPYC, Intel Xeon)."]}